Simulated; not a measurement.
{"formula": "Co2NiGe2", "space_group": "Pmma", "property": "Bader charges", "method": {"name": "r²SCAN, with Bader's analysis of the density", "program": "our DFT code", "known_error": "In our tests on over 100 crystals, our DFT code's and VASP's mean charges of an element differed by 0.01 e in the median, and by about 0.3 e at most, in perchlorates, where our DFT code's match a calculation with all the electrons."}, "notes": ["A Bader charge is not an oxidation state: in a salt it's usually smaller, and in an alloy it also counts how the atoms share the space.", "Our own script averages the atoms' charges, and gives any maximum of the density on a bond between two like atoms of a non-metal or metalloid to those atoms.", "Electrons between the atoms, as in an electride, count as an atom's unless the density has a maximum there.", "The remaining notes are on the crystal's structure and ground state.", "r²SCAN puts the magnetic metals Cr, Fe and Co too low in energy beside many of their compounds, so one that has been made can seem unstable, most of all where that element is among its competing phases.", "r²SCAN can give a metal moments that are too large, or that the real one lacks, and can choose the wrong order."], "values": {"mean_charges_e": {"Co": -0.12, "Ni": -0.08, "Ge": 0.16}, "mean_basin_volumes_Å3": {"Co": 10.8, "Ni": 11.4, "Ge": 14.2}}, "structure": {"cell": {"a": 4.927, "b": 3.773, "c": 6.598}, "sites": [["Co", "2a", 0, 0, 0], ["Co", "2e", 0.25, 0, 0.3374], ["Ni", "2d", 0, 0.5, 0.5], ["Ge", "2e", 0.25, 0, 0.6902], ["Ge", "2f", 0.25, 0.5, 0.1299]], "relaxed_in": "r²SCAN", "starting_structure": "a calculated one, made by putting other elements into a structure from the Materials Project or the Crystallography Open Database and relaxing it with the learned potential PET-OMat"}, "ground_state": {"method": "r²SCAN", "program": "our DFT code", "energy_above_hull_meV_per_atom": 29, "magnetic_order": "ferromagnetic"}, "run_times": {"this_property": ["Our DFT code, r²SCAN single point with Bader charges (10 atoms, 768 k-points, spin-polarised): 65 s on 16 vCPUs (AMD EPYC)."]}}